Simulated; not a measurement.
{"formula": "La2Cu4AuSi3", "space_group": "P-4m2", "property": "relaxed structure and formation energy", "method": {"name": "r²SCAN", "program": "dft", "known_error": "On alloys and other crystals with few anions or none in our tests, it missed measured formation enthalpies by 0.05 eV per atom and volumes by 1.5% on average. Its competing phases and elements may have used any of our builds. Put on one zero, their energies agreed within 0.13 meV per atom in nine of ten, but about one magnetic run in fifty ended in another state."}, "notes": ["A learned potential took the relaxation's first steps, and DFT finished it. No distortion of lower symmetry was looked for, except any that an order of spins or orbitals brings, so the crystal may be unstable against one.", "The values with spin–orbit coupling rest on a further run, with no atom moved. All the others leave it out.", "The hull is built from a list of measured and predicted phases of these elements, in the same method. Most of those were relaxed by a learned potential and then loosely by DFT, which in a few left the potential's cell as it was.", "In our tests the cohesive energies of 22 transition metals missed by 0.4 eV per atom on average, and a compound carries its elements' errors in proportion.", "The states at the Fermi level are averaged over about 0.1 eV.", "A label such as Cu1 counts that element's sites, in the structure's order.", "The formation energy is relative to double hcp La, fcc Cu, fcc Au and diamond Si.", "Our list of phases has no other structure of this formula, so none was compared."], "structure": {"cell": {"a": 4.223, "c": 9.904}, "sites": [["La", "2g", 0, 0.5, 0.2418], ["Cu", "1a", 0, 0, 0], ["Cu", "1b", 0.5, 0.5, 0], ["Cu", "2g", 0, 0.5, 0.6378], ["Au", "1c", 0.5, 0.5, 0.5], ["Si", "1d", 0, 0, 0.5], ["Si", "2g", 0, 0.5, 0.8757]], "relaxed_in": "r²SCAN", "before_relaxation": {"source": "a calculated one from the Alexandria database", "space_group": "P-4m2", "cell": {"a": 4.257, "c": 9.901}, "sites": [["La", "2g", 0, 0.5, 0.2421], ["Cu", "1a", 0, 0, 0], ["Cu", "1b", 0.5, 0.5, 0], ["Cu", "2g", 0, 0.5, 0.6385], ["Au", "1c", 0.5, 0.5, 0.5], ["Si", "1d", 0, 0, 0.5], ["Si", "2g", 0, 0.5, 0.8762]]}}, "values": {"formation_energy_eV_per_atom": -0.524, "energy_above_hull_meV_per_atom": 70, "cohesive_energy_eV_per_atom": 4.61, "band_gap_eV": 0.0, "states_at_fermi_level_per_eV_per_atom": 0.36, "unenhanced_sommerfeld_coefficient_mJ_per_K2_per_mol_of_atoms": 0.85, "density_g_per_cm3": 7.64, "volume_Å3_per_atom": 17.67, "magnetic_order": "none", "formation_energy_with_spin_orbit_eV_per_atom": -0.528, "band_gap_with_spin_orbit_eV": 0.0, "states_at_fermi_level_with_spin_orbit_per_eV_per_atom": 0.37, "dimensions_of_bonding": 3, "is_polar": false, "nearest_neighbours_Å": {"Cu–Si": 2.36, "Cu–Au": 2.51, "La–Cu": 3.19}, "neighbours": {"La": "8 Cu (4 at 3.19 and 4 at 3.22 Å), 6 Si (4 at 3.20 and 2 at 3.32 Å) and 2 Au at 3.32 Å [1 more Si at 3.63 Å]", "Cu1 and Cu2": "4 Si at 2.44 Å, 4 Cu at 2.99 Å and 4 La at 3.19 Å", "Cu3": "3 Si (1 at 2.36 and 2 at 2.51 Å), 2 Au at 2.51 Å and 4 La at 3.22 Å", "Au": "4 Cu at 2.51 Å, 4 Si at 2.99 Å and 4 La at 3.32 Å [distorted cuboctahedron]", "Si1": "4 Cu at 2.51 Å, 4 Au at 2.99 Å and 4 La at 3.32 Å [distorted cuboctahedron]", "Si2": "5 Cu (1 at 2.36 and 4 at 2.44 Å) and 4 La at 3.20 Å [1 more La at 3.63 Å]"}, "shortest_distances_of_other_pairs_Å": {"Si–Si": 3.87}, "lowest_mixture_of_other_formulas": [{"formula": "LaCu2Si2", "space_group": "I4/mmm", "share_of_atoms": 0.75, "formation_energy_eV_per_atom": -0.615, "structure_is_from": "the Materials Project"}, {"formula": "LaAu2", "space_group": "Imma", "share_of_atoms": 0.15, "formation_energy_eV_per_atom": -0.883, "structure_is_from": "the Materials Project"}, {"formula": "Cu", "share_of_atoms": 0.1}], "energy_above_that_mixture_meV_per_atom": 70}, "notes_on_the_results": {"notes": ["No lower state came from starting with parallel or opposed spins."]}, "run_times": {"relaxation_and_ground_state": ["The learned potential PET-MAD, first guess at the structure, which DFT may not use (10 atoms): 14 s on 4 vCPUs (AMD EPYC).", "r²SCAN single point, 8 runs (10 atoms): from 16 s (196 k-points, spin-polarised, light settings) to 41 s (486 k-points) on 4 vCPUs, summing to 3.5 min.", "r²SCAN single point, 4 runs (20 atoms, spin-polarised, light settings): from 13 s (98 k-points) to 23 s (108 k-points) on 16 vCPUs (AMD EPYC), summing to 67 s.", "r²SCAN relaxation, 2 runs (10 atoms): 12 s (256 k-points, 6 steps) and 16 s (486 k-points, 5 steps) on 16 vCPUs (AMD EPYC).", "r²SCAN single point with band energies (10 atoms, 256 k-points, bands at 126 k-points): 12 s on 16 vCPUs (AMD EPYC).", "r²SCAN single point with density of states (10 atoms, 147 k-points, 1,176-point k-mesh for the density of states): 88 s on 4 vCPUs (Intel Xeon).", "r²SCAN+SOC single point with density of states (10 atoms, 147 k-points, 1,176-point k-mesh for the density of states): 34 s on 16 vCPUs (AMD EPYC).", "Together these used 58 vCPU-minutes."]}}